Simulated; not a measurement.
{"formula": "GaS", "space_group": "P6_3/mmc", "property": "sound speeds, the Debye temperature, and rough estimates of the thermal conductivity", "method": {"name": "Christoffel's equation for sound, starting from the crystal as relaxed in optB88-vdW", "program": "VASP 6.6.1", "run_in": "optB88-vdW", "by_quantity": ["Debye temperature, longitudinal speed of sound, transverse speed of sound: optB88-vdW, from the elastic constants"], "in_general": "The elastic constants, from strained cells in the ground state's own method, give the speeds and the Debye temperature. Cahill's model gives the conductivity of a glass, and Slack's formula a rough one for the crystal, with no scattering calculated and the anharmonicity guessed from Poisson's ratio. In our test on 51 measured crystals, with r²SCAN's elastic constants, Slack's was typically off by a factor of 2.6, either way. The ground state's own program gives the stresses. Our own scripts fit the elastic constants to them, and apply the published formulas."}, "values": {"longitudinal_sound_speed_of_a_polycrystal_in_km/s": 4.04, "shear_sound_speed_of_a_polycrystal_in_km/s": 2.36, "Debye_mean_of_the_sound_speeds_in_km/s": 2.42, "highest_sound_speed_in_any_direction_in_km/s": 5.32, "lowest_sound_speed_in_any_direction_in_km/s": 1.62, "acoustic_impedance_of_a_polycrystal_in_MRayl": 15.3, "Debye_temperature_from_the_elastic_constants_in_K": 256, "least_lattice_thermal_conductivity_at_300_K_by_Cahill's_model_in_W/(m_K)": 0.58, "lattice_thermal_conductivity_at_300_K_by_Slack's_formula_in_W/(m_K)": 3.0}, "structure": {"cell": {"a": 3.63, "c": 15.608}, "sites": [["Ga", "4f", "1/3", "2/3", 0.1711], ["S", "4f", "1/3", "2/3", 0.6013]], "relaxed_in": "optB88-vdW", "starting_structure": "a measured one from the Crystallography Open Database"}, "notes_on_the_results": {"notes": ["Sound, from the elastic constants by VASP's optB88-vdW: in a polycrystal 4.04 km/s lengthwise and 2.36 in shear, from a bulk modulus of 33.9 GPa, a shear modulus of 21.1 GPa and a density of 3.80 g/cm³. Its acoustic impedance is 15.3 MRayl.", "The three waves' speeds in km/s are 5.32, 3.23 and 1.62 along a; 3.16, 1.62 and 1.62 along c. Over all directions they range from 1.62 to 5.32.", "Debye temperature: 256 K, from a mean speed of 2.42 km/s, which is over the single crystal's directions and weights the slowest waves most.", "Cahill's model gives 0.58 W/(m K) at 300 K for the conductivity that its lattice would have as a glass, which is roughly the least that it could have.", "Slack's formula gives 3 W/(m K) at 300 K, for 8 atoms in the primitive cell and a Grüneisen parameter of 1.47, which is only guessed from Poisson's ratio, 0.24. No scattering of phonons was calculated."]}, "run_times": {"this_calculation": ["The learned potential PET-OMat, finite-difference Hessian to precondition DFT's relaxation, 5 runs (8 atoms): 10 to 11 s each on 4 vCPUs (AMD EPYC), summing to 52 s.", "VASP, optB88-vdW relaxation in a fixed cell for the elastic constants, 5 runs (8 atoms, 128 k-points): from 49 s (2 steps) to 3.9 min (4 steps) on 16 vCPUs, summing to 11 min.", "Together these used 2.9 vCPU-hours."]}}